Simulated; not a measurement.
{"formula": "BaAg4Cu3F12", "space_group": "Im-3", "property": "magnetic ground state among collinear orders", "method": {"name": "r²SCAN", "program": "dft", "known_error": "On insulators without a U in our tests, it told rightly whether a magnet has a net moment or is an antiferromagnet in 124 of 135, missed measured ordered moments by 0.4 μB on average, and gave an order to 9 of 22 that really have none. Its competing phases and elements may have used any of our builds. Put on one zero, their energies agreed within 0.13 meV per atom in nine of ten, but about one magnetic run in fifty ended in another state."}, "notes": ["The moments are spins alone, and a site's is that within a sphere whose radius is about 0.4 of its atom's shortest bond."], "caution": "Some of these results are doubtful; see the notes after them.", "structure": {"cell": {"a": 8.419}, "sites": [["Ag", "8c", 0.25, 0.25, 0.25], ["Ba", "2a", 0, 0, 0], ["Cu", "6b", 0, 0.5, 0.5], ["F", "24g", 0, 0.1493, 0.3318]], "relaxed_in": "r²SCAN", "starting_structure": "a calculated one from the Alexandria database"}, "values": {"magnetic_order": "ferromagnetic", "kind_of_order_is_decided_in_this_method": false, "net_moment_μB_per_formula_unit": 3.0, "magnetisation_T": 0.12, "site_moments_μB": {"Ag": 0.03, "Cu": 0.72, "F": 0.06}, "list_of_orders": [{"order": "spins opposed in all of the Cu–Cu pairs at 4.21 Å", "energy_meV_per_magnetic_atom": -0.3}, {"order": "spins opposed in 1/3 of the Cu–Cu pairs at 4.21 Å", "energy_meV_per_magnetic_atom": 0.0}, {"order": "parallel spins", "energy_meV_per_magnetic_atom": 0}, {"order": "spins opposed in 2/3 of the Cu–Cu pairs at 4.21 Å", "energy_meV_per_magnetic_atom": 0.9}]}, "ground_state": {"method": "r²SCAN", "program": "dft", "energy_above_hull_meV_per_atom": 92}, "notes_on_the_results": {"notes": ["By their coarse meshes of k-points, the list's energies can be several meV off.", "The magnetic order is undecided, since the lowest states are too close to rank with confidence. One of them has opposed spins and no net moment, and the values are for another.", "No state is clearly lower than this one, of those found from five collinear starts. The list's distances and energies, per Cu, are from rougher runs with fewer k-points, on the structure relaxed from parallel spins. With the full k-points, and relaxed only where that promised a gain, the best other state lies 0.3 meV per Cu lower. That is so slight that parallel spins are shown by convention. The gap depends on the order: in r²SCAN and on the same k-points, another state, with opposed spins and no net moment, has a gap that is 0.12 eV wider. The list leaves out the state without moments, which lies at +528.", "Without a U, the gap in r²SCAN of a compound with moments on an open d shell can be several times too narrow."]}}